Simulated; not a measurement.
{"formula": "Zr2V3Ni", "space_group": "R-3m", "property": "electric field gradients and quadrupole couplings", "method": {"name": "r²SCAN", "program": "our DFT code", "known_error": "In our tests on 74 crystals, none a known magnet or with a U, 83 quadrupole couplings lay typically 10% from the measured ones, but small ones can be far off, and in four salts with nearly degenerate d orbitals Fe's Mössbauer splittings were mostly 1.6 to 3 times too large."}, "notes": ["The gradients are for atoms at rest. Vzz is the tensor's principal value of largest size. A coupling is the size of eQVzz/h, for the isotope's tabulated quadrupole moment Q (Stone, IAEA, INDC(NDS)-0833, 2021).", "The gradient at Ni is less sure than the known error says. In our repeats of gradients over 0.3 × 10²¹ V/m² that passed our other checks, our DFT code's and VASP's sizes differed by over a quarter at 17 of 48 sites of Ni and 12 of 44 of Ir, against 4% of all others."], "caution": "Some of these results are doubtful; see the notes after them.", "values": {"sites": {"Zr": {"Vzz_1e21_V_per_m2": -6.12, "asymmetry": 0.06, "isotope": "91Zr", "quadrupole_coupling_size_MHz": 26.0, "highest_NQR_line_MHz": 7.81}, "V": {"Vzz_1e21_V_per_m2": -2.46, "asymmetry": 0.15, "Vzz_axis": "along c", "isotope": "51V", "quadrupole_coupling_size_MHz": 3.09, "highest_NQR_line_MHz": 0.662}, "Ni": {"Vzz_1e21_V_per_m2": -1.3, "asymmetry": 0.04, "isotope": "61Ni", "quadrupole_coupling_size_MHz": 5.09, "highest_NQR_line_MHz": 2.55}}}, "structure": {"cell": {"a": 5.064, "c": 12.911}, "sites": [["Zr", "6c", 0, 0, 0.3733], ["V", "9d", 0.5, 0, 0.5], ["Ni", "3a", 0, 0, 0]], "relaxed_in": "r²SCAN", "starting_structure": "a calculated one from the Alexandria database"}, "ground_state": {"method": "r²SCAN", "program": "our DFT code", "energy_above_hull_meV_per_atom": 35, "magnetic_order": "antiferromagnetic", "kind_of_order_is_decided_in_this_method": false}, "notes_on_the_results": {"notes": ["Among the atoms of V, Vzz lies along 3 different directions.", "By Löwdin's projections, V's d orbitals hold 4.01 electrons, and dxy + dx²−y² − (dxz + dyz)/2 − dz² is +0.13, with z along the axis of Vzz. These counts move charge from anions to cations, so they compare only between sites with like neighbours, and to about 0.03 electron. A positive imbalance makes Vzz more positive, but uneven p orbitals, which aren't counted, often outweigh it.", "At Zr and Ni, a coarser mesh of k-points may change the gradient by up to a quarter, or by 0.04 × 10²¹ V/m² where it is small.", "The gradients are those of the magnetic state, whose order, uneven filling of the orbitals or slight distortion can give a site a gradient or an asymmetry that the structure's symmetry forbids. Where it makes a site's atoms differ, the largest is given. Vzz runs from −2.46 to −2.30 at V. An NQR line leaves out the hyperfine field of that order, which would split it.", "The remaining notes are on the crystal's structure and ground state.", "The magnetic order is undecided, since the lowest states are too close to rank with confidence. DFT often gives a metal weak moments that the real one lacks, so this one's may not be real.", "In its magnetic order, a distortion strains the crystal by up to 0.2% and shifts atoms by up to 0.01 Å, which is averaged out in the structure that is given."]}, "run_times": {"this_property": ["Our DFT code, r²SCAN single point with electric field gradients, 2 runs (12 atoms, spin-polarised): 2.4 min (500 k-points) and 3.8 min (980 k-points) on 16 vCPUs (AMD EPYC).", "Our DFT code, r²SCAN single point (12 atoms, 512 k-points, spin-polarised): 2.3 min on 16 vCPUs (AMD EPYC).", "Together these used 2.3 vCPU-hours."]}}